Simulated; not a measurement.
{"formula": "Li2HgInF8", "space_group": "I-4m2", "property": "refractive index and optical absorption", "method": {"name": "r²SCAN by independent particles, moved to HSE06's gap, without excitons, local fields, phonons or spin–orbit coupling", "program": "dft", "known_error": "We have no test on magnets, and in our tests on 54 other crystals with direct gaps over 1.2 eV, it missed the refractive index measured below the gap by 3% on average."}, "notes": ["The onsets share the error of HSE06's gap. We have no test on such magnets, and in our tests on 44 magnetic insulators of 3d metals HSE06 missed the measured gap by 0.7 eV on average.", "The remaining notes are on the crystal's structure and ground state.", "r²SCAN can choose the wrong magnetic order, or give one to a crystal that really has none."], "caution": "Some of these results are doubtful; see the notes after them.", "structure": {"cell": {"a": 6.647, "c": 6.893}, "sites": [["Li", "2a", 0, 0, 0], ["Li", "2c", 0, 0.5, 0.25], ["Hg", "2b", 0, 0, 0.5], ["In", "2d", 0, 0.5, 0.75], ["F", "8i", 0.1984, 0, 0.1845], ["F", "8i", 0.3142, 0, 0.5434]], "relaxed_in": "r²SCAN", "starting_structure": "a calculated one from the Alexandria database"}, "values": {"refractive_index_at_long_wavelengths": 1.88, "electronic_permittivity": 3.61, "refractive_index_at_589_nm": 2.33, "refractive_index_at_589_nm_by_polarisation": {"across c": 2.72, "along c": 1.55}, "birefringence_at_long_wavelengths": 0.553, "birefringence_at_589_nm": 1.253, "abbe_number": null, "onset_of_direct_absorption_at_1_per_μm_eV": 1.98, "onset_above_band_gap_eV": 0.0, "onset_of_direct_absorption_at_10_per_μm_eV": 2.0, "direct_absorption_at_589_nm_per_μm": 50, "efficiency_of_an_ideal_solar_cell_0.5_μm_thick_by_direct_absorption_percent": 23.2}, "ground_state": {"method": "r²SCAN", "program": "dft", "energy_above_hull_meV_per_atom": 43, "magnetic_order": "antiferromagnetic"}, "notes_on_the_results": {"notes": ["Every transition is moved up by 1.23 eV, which makes the least direct gap 1.98 eV, as in HSE06. That is also its band gap.", "The transition across r²SCAN's least direct gap is forbidden or nearly so: its Kane energy 2|p|²/m is under 0.01 eV. The first transition at that point whose mean Kane energy is 1 eV or more lies 2.67 eV higher. But absorption is strong just above that gap, so the transition across the least direct gap doesn't describe the edge.", "Up to 9 eV, the mean ε₂, smoothed by 0.1 eV, has 5 peaks, of which the lowest in energy and the most prominent are 8.4 at 2.1 eV, 0.85 at 3.8 eV, 3.2 at 4.7 eV and 1.1 at 8.0 eV.", "Light of 589 nm lies above the direct gap, so the index there is the real part of a complex one, which we haven't tested and which can change fast with the wavelength. The mean index doesn't rise from 656 nm to 486, where it is 2.71 and 1.09, so it has no Abbe number.", "The mean indices, the absorption, its onsets and the efficiency are from n and k averaged over the three principal polarisations, whose permittivities are the eigenvalues of the complex tensor. The electronic permittivity is the mean of those eigenvalues in the static limit, and so needn't be the mean index squared. At 589 nm the three polarisations have indices of 1.55, 2.62 and 2.81, and coefficients 4πk/λ of 2.0, 75 and 73 per μm. The calculated state has less symmetry than the space group, so the principal polarisations aren't those that the space group singles out, and this spectrum is that of one domain. A figure across c is from ε averaged over that plane. Where the polarisations differ much, a real film or powder can be far from their mean, depending on its grains' size and orientation. Strong transitions at lower photon energies push at least one polarisation's ε₁ near or below zero there. Local fields and those transitions' lifetimes would move and weaken that resonance, so the values at this wavelength are only rough.", "Sunlight (AM1.5G) offers 15.1 mA/cm² above the band gap of 1.98 eV, of which a film 500 nm thick on a mirror, with no reflection at its front, absorbs 15.0. With only the radiative loss of a perfect absorber with that gap, a film's efficiency would be 23.2%. That is as uncertain as the absorption near the edge.", "The shift exceeds the gap that it corrects, so the strength of the absorption near the edge is uncertain. Where that absorption is strong, the index is uncertain too, even at long wavelengths. In a magnet one shift for all transitions is crude, and those within an ion's own shell, which colour many such crystals, are missing. If p, d or f levels of Hg form a band edge, spin–orbit coupling mixes them, which can brighten a weak or forbidden transition, though not one that parity forbids.", "The order of its spins splits polarisations that the given structure makes alike, so the spread of the onsets is unsure, and the birefringence may owe something to that order.", "The remaining notes are on the crystal's structure and ground state.", "At its size, the gap in r²SCAN is typically 20 to 40% too narrow, by our tests, and can be under half the real one."]}, "run_times": {"this_property": ["HSE06 single point with band energies (24 atoms, 32 k-points, bands at 2 k-points, spin-polarised): 2.2 min on 16 vCPUs (Intel Xeon).", "r²SCAN single point with independent-particle optics (24 atoms, 128 k-points, 32-point k-mesh for the optics, 163 bands, k·p interpolation between the k-points, spin-polarised): 1.7 min on 16 vCPUs (Intel Xeon).", "r²SCAN single point with independent-particle optics (24 atoms, 128 k-points, 1 k-point for the optics, 31 empty bands, spin-polarised): 89 s on 16 vCPUs (Intel Xeon).", "Together these used 86 vCPU-minutes."]}}